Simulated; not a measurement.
{"material": "amorphous Mg₀.₇P₀.₃O₁.₄₅ on 4H-SiC", "family": "amorphous insulators on GaN and silicon carbide", "design": {"channel": "4H-SiC", "host": "Mg", "guest": "P", "share": 0.3, "nitrogen": 0}, "what": "one periodic stack of amorphous Mg₀.₇P₀.₃O₁.₄₅ and 4H-SiC(0001), with two interfaces", "formula": "Mg32C120H24O79P14Si120", "method": "Quenched from the melt with the learned potential PET-MAD, and partly relaxed in r²SCAN with the channel's inner planes held. The barriers use this stack's line-up, HSE06 edges for the channel, and dielectric-dependent PBE0 edges for the vibrating glass. The channel is two mirrored halves, whose backs are capped with hydrogen and face each other across a gap.", "check_against_measurements": {"summary": "Barriers for holes were compared with 18 photoemission values from three groups, mostly of simple oxides on GaN. A change of insulator within one group's values was 0.63 eV off, against 1.03 eV for predicting no change, but among the metal oxides alone it was hardly better than predicting no change. Barriers for electrons failed the same check (1.6 eV off, no better than no change), and oxynitrides, the interface's own dipole and the other properties are unchecked.", "properties": {"barrier for holes": {"bar": "missed, with an error in a change of 0.63 eV, where 0.5 was allowed and predicting no change gives 1.03", "least_change_taken_as_resolved": "0.65 eV"}}, "failed": {"barrier for electrons": "an error in a change of 1.63 eV, against a bar of 0.50 and 1.60 for predicting no change"}}, "known_limit": "Against 12 measured cases on GaN and SiC, ten of this method's conduction edges were within about 0.8 eV, as often high as low. MgO's was about 3 eV too low, and that of an oxide of Al and Ti 1.5 eV too high. So a change in the barrier for electrons between insulators was no better than predicting none.", "caveats": ["By our own rule, a cell is partly crystallised if its cations' strongest Bragg peak is over half a perfect crystal's. Glassy ones have 0.15 to 0.4 of it, and some lie between.", "The hybrid's gaps of these glasses can miss those of real films by about 2 eV either way. Silica's is 9.9 eV against a measured 8.9 (Afanas'ev and Stesmans, 2000), and MgO's barriers on GaN are 2.3 eV for holes and 0.1 for electrons, against a measured 1.2 and 2.8 (Supardan and colleagues, 2019)."], "why_null": "On GaN, this method put the conduction edge about 3 eV too low for MgO, and 1.5 eV too high for an oxide of Al and Ti, so it gives no barrier for electrons for insulators like those.", "quench_ps": 13.8, "partly_crystallised": false, "strongest_bragg_peak_of_the_cations": 0.219, "barriers_ev": {"electrons": null, "holes": 3.029}, "r2scan_gap_at_one_k_point_ev": 0.808, "largest_force_left_ev_angstrom": 0.047, "structure_from_learned_potential": {"lattice_angstrom": [[9.228, 5.328, 0.0], [-9.228, 5.328, 0.0], [0.0, 0.0, 45.709]], "sites_fractional": [["Si", 0.9995, 0.5032, 0.6014], ["Si", 0.1643, 0.8367, 0.601], ["Si", 0.001, 0.0041, 0.5981], ["Si", 0.1682, 0.3338, 0.5973], ["Si", 0.3337, 0.6679, 0.6], ["Si", 0.332, 0.1678, 0.5995], ["Si", 0.4997, 0.504, 0.6], ["Si", 0.6686, 0.8317, 0.6011], ["Si", 0.5005, 0.9973, 0.6015], ["Si", 0.6646, 0.3347, 0.6008], ["Si", 0.8278, 0.6634, 0.6002], ["Si", 0.8408, 0.169, 0.5999], ["C", 0.1658, 0.67, 0.5873], ["C", 0.3339, 0.999, 0.5871], ["C", 0.166, 0.1669, 0.5842], ["C", 0.3326, 0.5013, 0.5856], ["C", 0.5021, 0.8337, 0.5866], ["C", 0.5001, 0.3355, 0.5858], ["C", 0.6662, 0.6675, 0.5854], ["C", 0.8328, 0.0004, 0.5859], ["C", 0.669, 0.1667, 0.5885], ["C", 0.8331, 0.4994, 0.5863], ["C", 0.9981, 0.8344, 0.587], ["C", 0.0014, 0.3375, 0.5859], ["Si", 0.1663, 0.6675, 0.5451], ["Si", 0.3334, 0.9992, 0.5451], ["Si", 0.1667, 0.1667, 0.5437], ["Si", 0.3335, 0.5003, 0.5443], ["Si", 0.5005, 0.8335, 0.545], ["Si", 0.5004, 0.3342, 0.5448], ["Si", 0.6664, 0.6666, 0.5446], ["Si", 0.8327, 0.9998, 0.5445], ["Si", 0.6669, 0.1664, 0.5454], ["Si", 0.833, 0.4997, 0.545], ["Si", 0.9997, 0.8334, 0.5448], ["Si", 0.9998, 0.3343, 0.5444], ["C", 0.1667, 0.5, 0.5308], ["C", 0.3333, 0.8333, 0.5308], ["C", 0.1667, 1.0, 0.5308], ["C", 0.3333, 0.3333, 0.5308], ["C", 0.5, 0.6667, 0.5308], ["C", 0.5, 0.1667, 0.5308], ["C", 0.6667, 0.5, 0.5308], ["C", 0.8333, 0.8333, 0.5308], ["C", 0.6667, 1.0, 0.5308], ["C", 0.8333, 0.3333, 0.5308], ["C", 0.0, 0.6667, 0.5308], ["C", 0.0, 0.1667, 0.5308], ["Si", 0.1667, 0.5, 0.4894], ["Si", 0.3333, 0.8333, 0.4894], ["Si", 0.1667, 1.0, 0.4894], ["Si", 0.3333, 0.3333, 0.4894], ["Si", 0.5, 0.6667, 0.4894], ["Si", 0.5, 0.1667, 0.4894], ["Si", 0.6667, 0.5, 0.4894], ["Si", 0.8333, 0.8333, 0.4894], ["Si", 0.6667, 1.0, 0.4894], ["Si", 0.8333, 0.3333, 0.4894], ["Si", 0.0, 0.6667, 0.4894], ["Si", 0.0, 0.1667, 0.4894], ["C", 0.1667, 0.6667, 0.4756], ["C", 0.3333, 0.0, 0.4756], ["C", 0.1667, 0.1667, 0.4756], ["C", 0.3333, 0.5, 0.4756], ["C", 0.5, 0.8333, 0.4756], ["C", 0.5, 0.3333, 0.4756], ["C", 0.6667, 0.6667, 0.4756], ["C", 0.8333, 0.0, 0.4756], ["C", 0.6667, 0.1667, 0.4756], ["C", 0.8333, 0.5, 0.4756], ["C", 0.0, 0.8333, 0.4756], ["C", 0.0, 0.3333, 0.4756], ["Si", 0.1667, 0.6667, 0.4343], ["Si", 0.3333, 0.0, 0.4343], ["Si", 0.1667, 0.1667, 0.4343], ["Si", 0.3333, 0.5, 0.4343], ["Si", 0.5, 0.8333, 0.4343], ["Si", 0.5, 0.3333, 0.4343], ["Si", 0.6667, 0.6667, 0.4343], ["Si", 0.8333, 0.0, 0.4343], ["Si", 0.6667, 0.1667, 0.4343], ["Si", 0.8333, 0.5, 0.4343], ["Si", 0.0, 0.8333, 0.4343], ["Si", 0.0, 0.3333, 0.4343], ["C", 1.0, 0.5, 0.4206], ["C", 0.1667, 0.8333, 0.4206], ["C", 0.0, 0.0, 0.4206], ["C", 0.1667, 0.3333, 0.4206], ["C", 0.3333, 0.6667, 0.4206], ["C", 0.3333, 0.1667, 0.4206], ["C", 0.5, 0.5, 0.4206], ["C", 0.6667, 0.8333, 0.4206], ["C", 0.5, 1.0, 0.4206], ["C", 0.6667, 0.3333, 0.4206], ["C", 0.8333, 0.6667, 0.4206], ["C", 0.8333, 0.1667, 0.4206], ["Si", 1.0, 0.5, 0.3792], ["Si", 0.1667, 0.8333, 0.3792], ["Si", 0.0, 0.0, 0.3792], ["Si", 0.1667, 0.3333, 0.3792], ["Si", 0.3333, 0.6667, 0.3792], ["Si", 0.3333, 0.1667, 0.3792], ["Si", 0.5, 0.5, 0.3792], ["Si", 0.6667, 0.8333, 0.3792], ["Si", 0.5, 1.0, 0.3792], ["Si", 0.6667, 0.3333, 0.3792], ["Si", 0.8333, 0.6667, 0.3792], ["Si", 0.8333, 0.1667, 0.3792], ["C", 0.1667, 0.6667, 0.3654], ["C", 0.3333, 0.0, 0.3654], ["C", 0.1667, 0.1667, 0.3654], ["C", 0.3333, 0.5, 0.3654], ["C", 0.5, 0.8333, 0.3654], ["C", 0.5, 0.3333, 0.3654], ["C", 0.6667, 0.6667, 0.3654], ["C", 0.8333, 0.0, 0.3654], ["C", 0.6667, 0.1667, 0.3654], ["C", 0.8333, 0.5, 0.3654], ["C", 0.0, 0.8333, 0.3654], ["C", 0.0, 0.3333, 0.3654], ["H", 0.1667, 0.6667, 0.342], ["H", 0.3333, 0.0, 0.342], ["H", 0.1667, 0.1667, 0.342], ["H", 0.3333, 0.5, 0.342], ["H", 0.5, 0.8333, 0.342], ["H", 0.5, 0.3333, 0.342], ["H", 0.6667, 0.6667, 0.342], ["H", 0.8333, 0.0, 0.342], ["H", 0.6667, 0.1667, 0.342], ["H", 0.8333, 0.5, 0.342], ["H", 0.0, 0.8333, 0.342], ["H", 0.0, 0.3333, 0.342], ["Si", 0.9972, 0.5037, 0.9985], ["Si", 0.1628, 0.8394, 0.9988], ["Si", 0.9951, 0.0008, 0.001], ["Si", 0.1633, 0.3329, 0.0082], ["Si", 0.3299, 0.6683, 0.9979], ["Si", 0.331, 0.1673, 1.0], ["Si", 0.5004, 0.5044, 1.0], ["Si", 0.667, 0.8384, 0.9999], ["Si", 0.496, 0.0004, 0.9985], ["Si", 0.6628, 0.3356, 0.9995], ["Si", 0.8306, 0.6668, 0.9997], ["Si", 0.8276, 0.167, 0.9995], ["C", 0.1655, 0.6708, 0.0125], ["C", 0.3316, 0.002, 0.0135], ["C", 0.165, 0.1667, 0.0146], ["C", 0.3314, 0.5022, 0.013], ["C", 0.4968, 0.8337, 0.0127], ["C", 0.4966, 0.3359, 0.0135], ["C", 0.6648, 0.6693, 0.0137], ["C", 0.8314, 0.004, 0.0144], ["C", 0.6627, 0.1678, 0.0131], ["C", 0.8301, 0.5001, 0.0137], ["C", 0.9966, 0.8346, 0.0138], ["C", 0.9967, 0.3343, 0.0131], ["Si", 0.1667, 0.6684, 0.0542], ["Si", 0.3335, 0.0001, 0.0547], ["Si", 0.1666, 0.1659, 0.0562], ["Si", 0.334, 0.5015, 0.0557], ["Si", 0.4991, 0.8338, 0.0544], ["Si", 0.5002, 0.3338, 0.0549], ["Si", 0.6668, 0.6671, 0.0549], ["Si", 0.8324, 0.0002, 0.0552], ["Si", 0.6654, 0.1663, 0.0546], ["Si", 0.8328, 0.5003, 0.0548], ["Si", 0.9992, 0.8328, 0.0549], ["Si", 0.9985, 0.3335, 0.0557], ["C", 0.1667, 0.5, 0.0687], ["C", 0.3333, 0.8333, 0.0687], ["C", 0.1667, 1.0, 0.0687], ["C", 0.3333, 0.3333, 0.0687], ["C", 0.5, 0.6667, 0.0687], ["C", 0.5, 0.1667, 0.0687], ["C", 0.6667, 0.5, 0.0687], ["C", 0.8333, 0.8333, 0.0687], ["C", 0.6667, 1.0, 0.0687], ["C", 0.8333, 0.3333, 0.0687], ["C", 0.0, 0.6667, 0.0687], ["C", 0.0, 0.1667, 0.0687], ["Si", 0.1667, 0.5, 0.1102], ["Si", 0.3333, 0.8333, 0.1102], ["Si", 0.1667, 1.0, 0.1102], ["Si", 0.3333, 0.3333, 0.1102], ["Si", 0.5, 0.6667, 0.1102], ["Si", 0.5, 0.1667, 0.1102], ["Si", 0.6667, 0.5, 0.1102], ["Si", 0.8333, 0.8333, 0.1102], ["Si", 0.6667, 1.0, 0.1102], ["Si", 0.8333, 0.3333, 0.1102], ["Si", 0.0, 0.6667, 0.1102], ["Si", 0.0, 0.1667, 0.1102], ["C", 0.1667, 0.6667, 0.124], ["C", 0.3333, 0.0, 0.124], ["C", 0.1667, 0.1667, 0.124], ["C", 0.3333, 0.5, 0.124], ["C", 0.5, 0.8333, 0.124], ["C", 0.5, 0.3333, 0.124], ["C", 0.6667, 0.6667, 0.124], ["C", 0.8333, 0.0, 0.124], ["C", 0.6667, 0.1667, 0.124], ["C", 0.8333, 0.5, 0.124], ["C", 0.0, 0.8333, 0.124], ["C", 0.0, 0.3333, 0.124], ["Si", 0.1667, 0.6667, 0.1653], ["Si", 0.3333, 0.0, 0.1653], ["Si", 0.1667, 0.1667, 0.1653], ["Si", 0.3333, 0.5, 0.1653], ["Si", 0.5, 0.8333, 0.1653], ["Si", 0.5, 0.3333, 0.1653], ["Si", 0.6667, 0.6667, 0.1653], ["Si", 0.8333, 0.0, 0.1653], ["Si", 0.6667, 0.1667, 0.1653], ["Si", 0.8333, 0.5, 0.1653], ["Si", 0.0, 0.8333, 0.1653], ["Si", 0.0, 0.3333, 0.1653], ["C", 1.0, 0.5, 0.1789], ["C", 0.1667, 0.8333, 0.1789], ["C", 0.0, 0.0, 0.1789], ["C", 0.1667, 0.3333, 0.1789], ["C", 0.3333, 0.6667, 0.1789], ["C", 0.3333, 0.1667, 0.1789], ["C", 0.5, 0.5, 0.1789], ["C", 0.6667, 0.8333, 0.1789], ["C", 0.5, 1.0, 0.1789], ["C", 0.6667, 0.3333, 0.1789], ["C", 0.8333, 0.6667, 0.1789], ["C", 0.8333, 0.1667, 0.1789], ["Si", 1.0, 0.5, 0.2203], ["Si", 0.1667, 0.8333, 0.2203], ["Si", 0.0, 0.0, 0.2203], ["Si", 0.1667, 0.3333, 0.2203], ["Si", 0.3333, 0.6667, 0.2203], ["Si", 0.3333, 0.1667, 0.2203], ["Si", 0.5, 0.5, 0.2203], ["Si", 0.6667, 0.8333, 0.2203], ["Si", 0.5, 1.0, 0.2203], ["Si", 0.6667, 0.3333, 0.2203], ["Si", 0.8333, 0.6667, 0.2203], ["Si", 0.8333, 0.1667, 0.2203], ["C", 0.1667, 0.6667, 0.2341], ["C", 0.3333, 0.0, 0.2341], ["C", 0.1667, 0.1667, 0.2341], ["C", 0.3333, 0.5, 0.2341], ["C", 0.5, 0.8333, 0.2341], ["C", 0.5, 0.3333, 0.2341], ["C", 0.6667, 0.6667, 0.2341], ["C", 0.8333, 0.0, 0.2341], ["C", 0.6667, 0.1667, 0.2341], ["C", 0.8333, 0.5, 0.2341], ["C", 0.0, 0.8333, 0.2341], ["C", 0.0, 0.3333, 0.2341], ["H", 0.1667, 0.6667, 0.2575], ["H", 0.3333, 0.0, 0.2575], ["H", 0.1667, 0.1667, 0.2575], ["H", 0.3333, 0.5, 0.2575], ["H", 0.5, 0.8333, 0.2575], ["H", 0.5, 0.3333, 0.2575], ["H", 0.6667, 0.6667, 0.2575], ["H", 0.8333, 0.0, 0.2575], ["H", 0.6667, 0.1667, 0.2575], ["H", 0.8333, 0.5, 0.2575], ["H", 0.0, 0.8333, 0.2575], ["H", 0.0, 0.3333, 0.2575], ["O", 0.8451, 0.7914, 0.9066], ["Mg", 0.941, 0.6091, 0.9389], ["P", 0.544, 0.9999, 0.6709], ["O", 0.8441, 0.1066, 0.7549], ["Mg", 0.9155, 0.598, 0.8467], ["O", 0.337, 0.3483, 0.9169], ["O", 0.4445, 0.0369, 0.6892], ["P", 0.6994, 0.1014, 0.7531], ["O", 0.8811, 0.8037, 0.7896], ["O", 0.9996, 0.5103, 0.6375], ["O", 0.9454, 0.3414, 0.7919], ["O", 0.7504, 0.6377, 0.847], ["O", 0.7621, 0.457, 0.6985], ["Mg", 0.0211, 0.7172, 0.7206], ["Mg", 0.7863, 0.7708, 0.6642], ["P", 0.8795, 0.9391, 0.8928], ["Mg", 0.5997, 0.4958, 0.7091], ["O", 0.0108, 0.0617, 0.9097], ["Mg", 0.5488, 0.8106, 0.8917], ["P", 0.064, 0.3501, 0.8118], ["O", 0.187, 0.4996, 0.8193], ["Mg", 0.4772, 0.3332, 0.9455], ["O", 0.1841, 0.1373, 0.7403], ["O", 0.3314, 0.6636, 0.962], ["O", 0.1877, 0.0147, 0.6808], ["O", 0.4561, 0.3144, 0.6921], ["O", 0.5086, 0.3972, 0.8744], ["Mg", 0.3124, 0.8254, 0.9439], ["O", 0.9781, 0.2733, 0.8405], ["O", 0.0595, 0.5486, 0.7246], ["Mg", 0.2811, 0.696, 0.828], ["Mg", 0.0788, 0.3336, 0.8782], ["Mg", 0.1779, 0.6178, 0.6613], ["O", 0.8254, 0.6632, 0.9641], ["O", 0.4941, 0.5106, 0.6356], ["O", 0.8181, 0.1647, 0.9638], ["O", 0.4953, 0.9846, 0.6376], ["O", 0.8978, 0.9468, 0.8602], ["O", 0.3348, 0.6651, 0.6353], ["Mg", 0.4486, 0.0888, 0.7928], ["Mg", 0.8252, 0.4954, 0.6574], ["Mg", 0.4785, 0.3336, 0.6509], ["O", 0.7695, 0.3806, 0.857], ["O", 0.5802, 0.9551, 0.741], ["O", 0.6427, 0.3262, 0.9636], ["Mg", 0.7977, 0.8261, 0.8261], ["P", 0.552, 0.9177, 0.8304], ["Mg", 0.3731, 0.8989, 0.7222], ["O", 0.7504, 0.9628, 0.9029], ["O", 0.239, 0.2918, 0.8649], ["O", 0.9651, 0.7762, 0.6817], ["O", 0.5102, 0.8502, 0.6826], ["P", 0.2276, 0.034, 0.7555], ["O", 0.1492, 0.8359, 0.6382], ["O", 0.3629, 0.8021, 0.9015], ["O", 0.645, 0.2324, 0.9022], ["P", 0.5465, 0.5225, 0.7739], ["P", 0.2043, 0.543, 0.7226], ["O", 0.1646, 0.8573, 0.963], ["O", 0.1528, 0.3106, 0.6339], ["Mg", 0.6029, 0.2392, 0.6984], ["O", 0.7104, 0.2282, 0.7346], ["O", 0.4678, 0.227, 0.8254], ["O", 0.341, 0.1463, 0.8913], ["O", 0.8204, 0.6543, 0.6354], ["P", 0.3512, 0.2943, 0.886], ["O", 0.6506, 0.1281, 0.784], ["Mg", 0.8484, 0.0226, 0.9443], ["P", 0.8648, 0.6571, 0.7841], ["Mg", 0.4941, 0.6755, 0.6601], ["Mg", 0.853, 0.4304, 0.7339], ["O", 0.3238, 0.17, 0.6339], ["O", 0.6854, 0.8509, 0.9645], ["O", 0.3837, 0.0638, 0.749], ["O", 0.5722, 0.669, 0.7648], ["O", 0.8842, 0.1744, 0.6362], ["O", 0.9904, 0.4983, 0.9641], ["Mg", 0.3654, 0.5446, 0.9306], ["P", 0.1269, 0.8636, 0.6713], ["O", 0.1295, 0.8778, 0.7462], ["P", 0.7874, 0.3653, 0.8905], ["O", 0.2387, 0.5285, 0.6906], ["O", 0.4209, 0.8901, 0.8107], ["O", 0.0054, 0.0287, 0.6351], ["O", 0.1836, 0.4141, 0.7406], ["Mg", 0.5132, 0.1769, 0.8641], ["O", 0.1237, 0.2562, 0.7985], ["O", 0.9162, 0.3482, 0.8978], ["O", 0.5003, 0.5116, 0.9639], ["O", 0.0026, 0.0173, 0.966], ["O", 0.0486, 0.1814, 0.6804], ["O", 0.3192, 0.1696, 0.9644], ["O", 0.6583, 0.3408, 0.6364], ["O", 0.8752, 0.6156, 0.7525], ["Mg", 0.0575, 0.2199, 0.7558], ["O", 0.1516, 0.6792, 0.8619], ["O", 0.5243, 0.4218, 0.7491], ["O", 0.9523, 0.6212, 0.8054], ["O", 0.6944, 0.54, 0.7913], ["O", 0.6922, 0.128, 0.6756], ["O", 0.4911, 0.9981, 0.9622], ["Mg", 0.7846, 0.1825, 0.8179], ["O", 0.4829, 0.782, 0.8505], ["Mg", 0.1528, 0.0395, 0.9389], ["Mg", 0.6816, 0.6939, 0.9436], ["Mg", 0.659, 0.1728, 0.9439], ["P", 0.2077, 0.6739, 0.8931], ["O", 0.6246, 0.6788, 0.6945], ["Mg", 0.2451, 0.2002, 0.6975], ["P", 0.0218, 0.1745, 0.6483], ["O", 0.3298, 0.692, 0.7338], ["O", 0.4455, 0.4531, 0.8005], ["O", 0.8004, 0.5059, 0.9045], ["O", 0.6021, 0.0614, 0.8474], ["O", 0.2351, 0.0613, 0.789], ["O", 0.1897, 0.7794, 0.6882], ["Mg", 0.5523, 0.7625, 0.726], ["Mg", 0.2938, 0.2436, 0.8119], ["O", 0.1155, 0.6953, 0.9155], ["Mg", 0.6803, 0.6003, 0.8865], ["Mg", 0.591, 0.4441, 0.8306], ["O", 0.6904, 0.9346, 0.8168], ["O", 0.6746, 0.8242, 0.6365], ["O", 0.2176, 0.5345, 0.8971], ["O", 0.5518, 0.6486, 0.9098]]}, "structure_after_r2scan": {"lattice_angstrom": [[9.228, 5.328, 0.0], [-9.228, 5.328, 0.0], [0.0, 0.0, 45.709]], "sites_fractional": [["Si", 0.0009, 0.5013, 0.6008], ["Si", 0.1647, 0.8346, 0.6001], ["Si", 0.0015, 0.0024, 0.5976], ["Si", 0.1687, 0.3324, 0.597], ["Si", 0.335, 0.6669, 0.5997], ["Si", 0.3325, 0.1666, 0.5997], ["Si", 0.5004, 0.5024, 0.5999], ["Si", 0.6692, 0.83, 0.601], ["Si", 0.5012, 0.9961, 0.6016], ["Si", 0.6666, 0.3338, 0.6004], ["Si", 0.8289, 0.6621, 0.5999], ["Si", 0.8412, 0.1673, 0.5998], ["C", 0.167, 0.6686, 0.5869], ["C", 0.3348, 0.9983, 0.5872], ["C", 0.167, 0.1658, 0.5842], ["C", 0.3333, 0.4999, 0.5855], ["C", 0.503, 0.8333, 0.5866], ["C", 0.5008, 0.3339, 0.5859], ["C", 0.6667, 0.666, 0.5853], ["C", 0.8333, 0.9991, 0.5858], ["C", 0.6695, 0.1652, 0.5885], ["C", 0.8345, 0.4985, 0.586], ["C", 0.9986, 0.8331, 0.5866], ["C", 0.0019, 0.3357, 0.5857], ["Si", 0.1666, 0.6671, 0.545], ["Si", 0.3337, 0.9992, 0.5452], ["Si", 0.167, 0.1665, 0.5438], ["Si", 0.3335, 0.4999, 0.5444], ["Si", 0.5007, 0.8334, 0.5451], ["Si", 0.5004, 0.3339, 0.5449], ["Si", 0.6664, 0.6662, 0.5446], ["Si", 0.8326, 0.9994, 0.5445], ["Si", 0.6672, 0.166, 0.5455], ["Si", 0.8333, 0.4996, 0.5449], ["Si", 0.9995, 0.8332, 0.5447], ["Si", 0.9999, 0.334, 0.5444], ["C", 0.1667, 0.5, 0.5308], ["C", 0.3333, 0.8333, 0.5308], ["C", 0.1667, 1.0, 0.5308], ["C", 0.3333, 0.3333, 0.5308], ["C", 0.5, 0.6667, 0.5308], ["C", 0.5, 0.1667, 0.5308], ["C", 0.6667, 0.5, 0.5308], ["C", 0.8333, 0.8333, 0.5308], ["C", 0.6667, 1.0, 0.5308], ["C", 0.8333, 0.3333, 0.5308], ["C", 0.0, 0.6667, 0.5308], ["C", 0.0, 0.1667, 0.5308], ["Si", 0.1667, 0.5, 0.4894], ["Si", 0.3333, 0.8333, 0.4894], ["Si", 0.1667, 1.0, 0.4894], ["Si", 0.3333, 0.3333, 0.4894], ["Si", 0.5, 0.6667, 0.4894], ["Si", 0.5, 0.1667, 0.4894], ["Si", 0.6667, 0.5, 0.4894], ["Si", 0.8333, 0.8333, 0.4894], ["Si", 0.6667, 1.0, 0.4894], ["Si", 0.8333, 0.3333, 0.4894], ["Si", 0.0, 0.6667, 0.4894], ["Si", 0.0, 0.1667, 0.4894], ["C", 0.1667, 0.6667, 0.4756], ["C", 0.3333, 0.0, 0.4756], ["C", 0.1667, 0.1667, 0.4756], ["C", 0.3333, 0.5, 0.4756], ["C", 0.5, 0.8333, 0.4756], ["C", 0.5, 0.3333, 0.4756], ["C", 0.6667, 0.6667, 0.4756], ["C", 0.8333, 0.0, 0.4756], ["C", 0.6667, 0.1667, 0.4756], ["C", 0.8333, 0.5, 0.4756], ["C", 0.0, 0.8333, 0.4756], ["C", 0.0, 0.3333, 0.4756], ["Si", 0.1667, 0.6667, 0.4343], ["Si", 0.3333, 0.0, 0.4343], ["Si", 0.1667, 0.1667, 0.4343], ["Si", 0.3333, 0.5, 0.4343], ["Si", 0.5, 0.8333, 0.4343], ["Si", 0.5, 0.3333, 0.4343], ["Si", 0.6667, 0.6667, 0.4343], ["Si", 0.8333, 0.0, 0.4343], ["Si", 0.6667, 0.1667, 0.4343], ["Si", 0.8333, 0.5, 0.4343], ["Si", 0.0, 0.8333, 0.4343], ["Si", 0.0, 0.3333, 0.4343], ["C", 1.0, 0.5, 0.4206], ["C", 0.1667, 0.8333, 0.4206], ["C", 0.0, 0.0, 0.4206], ["C", 0.1667, 0.3333, 0.4206], ["C", 0.3333, 0.6667, 0.4206], ["C", 0.3333, 0.1667, 0.4206], ["C", 0.5, 0.5, 0.4206], ["C", 0.6667, 0.8333, 0.4206], ["C", 0.5, 1.0, 0.4206], ["C", 0.6667, 0.3333, 0.4206], ["C", 0.8333, 0.6667, 0.4206], ["C", 0.8333, 0.1667, 0.4206], ["Si", 1.0, 0.5, 0.3792], ["Si", 0.1667, 0.8333, 0.3792], ["Si", 0.0, 0.0, 0.3792], ["Si", 0.1667, 0.3333, 0.3792], ["Si", 0.3333, 0.6667, 0.3792], ["Si", 0.3333, 0.1667, 0.3792], ["Si", 0.5, 0.5, 0.3792], ["Si", 0.6667, 0.8333, 0.3792], ["Si", 0.5, 1.0, 0.3792], ["Si", 0.6667, 0.3333, 0.3792], ["Si", 0.8333, 0.6667, 0.3792], ["Si", 0.8333, 0.1667, 0.3792], ["C", 0.1667, 0.6667, 0.3654], ["C", 0.3333, 0.0, 0.3654], ["C", 0.1667, 0.1667, 0.3654], ["C", 0.3333, 0.5, 0.3654], ["C", 0.5, 0.8333, 0.3654], ["C", 0.5, 0.3333, 0.3654], ["C", 0.6667, 0.6667, 0.3654], ["C", 0.8333, 0.0, 0.3654], ["C", 0.6667, 0.1667, 0.3654], ["C", 0.8333, 0.5, 0.3654], ["C", 0.0, 0.8333, 0.3654], ["C", 0.0, 0.3333, 0.3654], ["H", 0.1667, 0.6667, 0.342], ["H", 0.3333, 0.0, 0.342], ["H", 0.1667, 0.1667, 0.342], ["H", 0.3333, 0.5, 0.342], ["H", 0.5, 0.8333, 0.342], ["H", 0.5, 0.3333, 0.342], ["H", 0.6667, 0.6667, 0.342], ["H", 0.8333, 0.0, 0.342], ["H", 0.6667, 0.1667, 0.342], ["H", 0.8333, 0.5, 0.342], ["H", 0.0, 0.8333, 0.342], ["H", 0.0, 0.3333, 0.342], ["Si", 0.998, 0.5013, 0.9978], ["Si", 0.1646, 0.8359, 0.999], ["Si", 0.9958, 0.999, 0.0015], ["Si", 0.1643, 0.3317, 0.0078], ["Si", 0.3321, 0.6656, 0.9976], ["Si", 0.3311, 0.1652, 0.0003], ["Si", 0.5012, 0.5022, 0.9997], ["Si", 0.6686, 0.8362, 0.9992], ["Si", 0.4978, 0.9992, 0.9984], ["Si", 0.6641, 0.3338, 0.999], ["Si", 0.8333, 0.6642, 0.9993], ["Si", 0.8299, 0.1649, 0.9992], ["C", 0.1667, 0.6678, 0.0122], ["C", 0.3327, 0.0001, 0.0134], ["C", 0.1655, 0.1655, 0.0148], ["C", 0.3328, 0.5004, 0.013], ["C", 0.4987, 0.8324, 0.0123], ["C", 0.4979, 0.3341, 0.0133], ["C", 0.6666, 0.6676, 0.0132], ["C", 0.8316, 0.0017, 0.0144], ["C", 0.6646, 0.1668, 0.0128], ["C", 0.8313, 0.498, 0.0135], ["C", 0.9983, 0.8326, 0.0137], ["C", 0.9975, 0.3331, 0.0129], ["Si", 0.1668, 0.6677, 0.0541], ["Si", 0.3337, 0.9997, 0.0547], ["Si", 0.1666, 0.166, 0.0563], ["Si", 0.3339, 0.5009, 0.0556], ["Si", 0.4995, 0.8335, 0.0542], ["Si", 0.5004, 0.3336, 0.0548], ["Si", 0.6671, 0.6668, 0.0546], ["Si", 0.8321, 0.9997, 0.0552], ["Si", 0.6658, 0.1662, 0.0545], ["Si", 0.8329, 0.4998, 0.0546], ["Si", 0.9993, 0.8323, 0.0549], ["Si", 0.9987, 0.3332, 0.0555], ["C", 0.1667, 0.5, 0.0687], ["C", 0.3333, 0.8333, 0.0687], ["C", 0.1667, 1.0, 0.0687], ["C", 0.3333, 0.3333, 0.0687], ["C", 0.5, 0.6667, 0.0687], ["C", 0.5, 0.1667, 0.0687], ["C", 0.6667, 0.5, 0.0687], ["C", 0.8333, 0.8333, 0.0687], ["C", 0.6667, 1.0, 0.0687], ["C", 0.8333, 0.3333, 0.0687], ["C", 0.0, 0.6667, 0.0687], ["C", 0.0, 0.1667, 0.0687], ["Si", 0.1667, 0.5, 0.1102], ["Si", 0.3333, 0.8333, 0.1102], ["Si", 0.1667, 1.0, 0.1102], ["Si", 0.3333, 0.3333, 0.1102], ["Si", 0.5, 0.6667, 0.1102], ["Si", 0.5, 0.1667, 0.1102], ["Si", 0.6667, 0.5, 0.1102], ["Si", 0.8333, 0.8333, 0.1102], ["Si", 0.6667, 1.0, 0.1102], ["Si", 0.8333, 0.3333, 0.1102], ["Si", 0.0, 0.6667, 0.1102], ["Si", 0.0, 0.1667, 0.1102], ["C", 0.1667, 0.6667, 0.124], ["C", 0.3333, 0.0, 0.124], ["C", 0.1667, 0.1667, 0.124], ["C", 0.3333, 0.5, 0.124], ["C", 0.5, 0.8333, 0.124], ["C", 0.5, 0.3333, 0.124], ["C", 0.6667, 0.6667, 0.124], ["C", 0.8333, 0.0, 0.124], ["C", 0.6667, 0.1667, 0.124], ["C", 0.8333, 0.5, 0.124], ["C", 0.0, 0.8333, 0.124], ["C", 0.0, 0.3333, 0.124], ["Si", 0.1667, 0.6667, 0.1653], ["Si", 0.3333, 0.0, 0.1653], ["Si", 0.1667, 0.1667, 0.1653], ["Si", 0.3333, 0.5, 0.1653], ["Si", 0.5, 0.8333, 0.1653], ["Si", 0.5, 0.3333, 0.1653], ["Si", 0.6667, 0.6667, 0.1653], ["Si", 0.8333, 0.0, 0.1653], ["Si", 0.6667, 0.1667, 0.1653], ["Si", 0.8333, 0.5, 0.1653], ["Si", 0.0, 0.8333, 0.1653], ["Si", 0.0, 0.3333, 0.1653], ["C", 1.0, 0.5, 0.1789], ["C", 0.1667, 0.8333, 0.1789], ["C", 0.0, 0.0, 0.1789], ["C", 0.1667, 0.3333, 0.1789], ["C", 0.3333, 0.6667, 0.1789], ["C", 0.3333, 0.1667, 0.1789], ["C", 0.5, 0.5, 0.1789], ["C", 0.6667, 0.8333, 0.1789], ["C", 0.5, 1.0, 0.1789], ["C", 0.6667, 0.3333, 0.1789], ["C", 0.8333, 0.6667, 0.1789], ["C", 0.8333, 0.1667, 0.1789], ["Si", 1.0, 0.5, 0.2203], ["Si", 0.1667, 0.8333, 0.2203], ["Si", 0.0, 0.0, 0.2203], ["Si", 0.1667, 0.3333, 0.2203], ["Si", 0.3333, 0.6667, 0.2203], ["Si", 0.3333, 0.1667, 0.2203], ["Si", 0.5, 0.5, 0.2203], ["Si", 0.6667, 0.8333, 0.2203], ["Si", 0.5, 1.0, 0.2203], ["Si", 0.6667, 0.3333, 0.2203], ["Si", 0.8333, 0.6667, 0.2203], ["Si", 0.8333, 0.1667, 0.2203], ["C", 0.1667, 0.6667, 0.2341], ["C", 0.3333, 0.0, 0.2341], ["C", 0.1667, 0.1667, 0.2341], ["C", 0.3333, 0.5, 0.2341], ["C", 0.5, 0.8333, 0.2341], ["C", 0.5, 0.3333, 0.2341], ["C", 0.6667, 0.6667, 0.2341], ["C", 0.8333, 0.0, 0.2341], ["C", 0.6667, 0.1667, 0.2341], ["C", 0.8333, 0.5, 0.2341], ["C", 0.0, 0.8333, 0.2341], ["C", 0.0, 0.3333, 0.2341], ["H", 0.1667, 0.6667, 0.2575], ["H", 0.3333, 0.0, 0.2575], ["H", 0.1667, 0.1667, 0.2575], ["H", 0.3333, 0.5, 0.2575], ["H", 0.5, 0.8333, 0.2575], ["H", 0.5, 0.3333, 0.2575], ["H", 0.6667, 0.6667, 0.2575], ["H", 0.8333, 0.0, 0.2575], ["H", 0.6667, 0.1667, 0.2575], ["H", 0.8333, 0.5, 0.2575], ["H", 0.0, 0.8333, 0.2575], ["H", 0.0, 0.3333, 0.2575], ["O", 0.8643, 0.7642, 0.9075], ["Mg", 0.9559, 0.6143, 0.9368], ["P", 0.5461, 0.9957, 0.6711], ["O", 0.8716, 0.1037, 0.7542], ["Mg", 0.9412, 0.5947, 0.8486], ["O", 0.357, 0.3434, 0.914], ["O", 0.4463, 0.029, 0.6904], ["P", 0.7258, 0.0968, 0.754], ["O", 0.9125, 0.7947, 0.7895], ["O", 0.002, 0.5053, 0.6369], ["O", 0.9747, 0.3436, 0.7938], ["O", 0.7719, 0.6233, 0.8464], ["O", 0.7699, 0.4479, 0.6985], ["Mg", 0.0476, 0.7139, 0.72], ["Mg", 0.791, 0.7691, 0.6637], ["P", 0.9078, 0.9151, 0.8935], ["Mg", 0.6105, 0.4909, 0.7083], ["O", 0.0413, 0.031, 0.9099], ["Mg", 0.5726, 0.807, 0.8907], ["P", 0.0815, 0.3282, 0.813], ["O", 0.1955, 0.4693, 0.8287], ["Mg", 0.4758, 0.326, 0.9461], ["O", 0.205, 0.1244, 0.7394], ["O", 0.3375, 0.6592, 0.9618], ["O", 0.1886, 0.0018, 0.6803], ["O", 0.464, 0.3092, 0.6918], ["O", 0.5382, 0.393, 0.8734], ["Mg", 0.3231, 0.8226, 0.9438], ["O", 0.9907, 0.2293, 0.839], ["O", 0.0799, 0.5369, 0.7215], ["Mg", 0.2974, 0.678, 0.8279], ["Mg", 0.1283, 0.3536, 0.8711], ["Mg", 0.1792, 0.5994, 0.6608], ["O", 0.8323, 0.6578, 0.9637], ["O", 0.4957, 0.5071, 0.6355], ["O", 0.8224, 0.1599, 0.9634], ["O", 0.4965, 0.9825, 0.638], ["O", 0.9247, 0.9181, 0.861], ["O", 0.3371, 0.6631, 0.6348], ["Mg", 0.4762, 0.0781, 0.7928], ["Mg", 0.8307, 0.4938, 0.6571], ["Mg", 0.486, 0.3323, 0.6506], ["O", 0.7976, 0.3553, 0.8536], ["O", 0.6035, 0.9501, 0.7422], ["O", 0.6436, 0.3224, 0.963], ["Mg", 0.8222, 0.8123, 0.8256], ["P", 0.5715, 0.8967, 0.8292], ["Mg", 0.3911, 0.8928, 0.7234], ["O", 0.781, 0.9453, 0.9027], ["O", 0.272, 0.2799, 0.8615], ["O", 0.9686, 0.7638, 0.6819], ["O", 0.5173, 0.8479, 0.6827], ["P", 0.2626, 0.0337, 0.7548], ["O", 0.1461, 0.8321, 0.6369], ["O", 0.3902, 0.8104, 0.9013], ["O", 0.6842, 0.2222, 0.9007], ["P", 0.5753, 0.5132, 0.7737], ["P", 0.2271, 0.536, 0.721], ["O", 0.1681, 0.8494, 0.963], ["O", 0.1526, 0.309, 0.6337], ["Mg", 0.606, 0.2306, 0.7006], ["O", 0.732, 0.2217, 0.7356], ["O", 0.4974, 0.2149, 0.8252], ["O", 0.3777, 0.1432, 0.8901], ["O", 0.8227, 0.6519, 0.6351], ["P", 0.3808, 0.2868, 0.8843], ["O", 0.6806, 0.1207, 0.7855], ["Mg", 0.8551, 0.0186, 0.9436], ["P", 0.8958, 0.6476, 0.7847], ["Mg", 0.4936, 0.6693, 0.6604], ["Mg", 0.8723, 0.423, 0.7315], ["O", 0.3257, 0.171, 0.6342], ["O", 0.689, 0.8463, 0.9638], ["O", 0.4239, 0.0798, 0.7493], ["O", 0.5988, 0.6588, 0.7645], ["O", 0.8855, 0.1717, 0.6361], ["O", 0.9905, 0.4955, 0.9633], ["Mg", 0.3824, 0.5417, 0.9298], ["P", 0.1284, 0.8515, 0.6702], ["O", 0.1846, 0.876, 0.7438], ["P", 0.8245, 0.3513, 0.8875], ["O", 0.269, 0.5301, 0.689], ["O", 0.4411, 0.8731, 0.8096], ["O", 0.007, 0.027, 0.6347], ["O", 0.2071, 0.405, 0.738], ["Mg", 0.5395, 0.1594, 0.8636], ["O", 0.1572, 0.2581, 0.7966], ["O", 0.9571, 0.3397, 0.8933], ["O", 0.5013, 0.5066, 0.9634], ["O", 0.0032, 0.013, 0.9665], ["O", 0.0516, 0.1771, 0.6801], ["O", 0.3179, 0.1648, 0.9647], ["O", 0.6636, 0.3413, 0.636], ["O", 0.9136, 0.6108, 0.7531], ["Mg", 0.0846, 0.2131, 0.7546], ["O", 0.1776, 0.6843, 0.8619], ["O", 0.5515, 0.4131, 0.7487], ["O", 0.9799, 0.6116, 0.8068], ["O", 0.7243, 0.5299, 0.7905], ["O", 0.6935, 0.1255, 0.6757], ["O", 0.4946, 0.998, 0.9621], ["Mg", 0.8026, 0.2015, 0.8212], ["O", 0.4955, 0.7639, 0.8503], ["Mg", 0.1524, 0.013, 0.9428], ["Mg", 0.6915, 0.69, 0.9434], ["Mg", 0.6656, 0.1715, 0.9439], ["P", 0.2362, 0.6804, 0.8928], ["O", 0.6336, 0.6742, 0.6943], ["Mg", 0.2535, 0.1895, 0.6952], ["P", 0.0229, 0.1716, 0.6481], ["O", 0.348, 0.6834, 0.7337], ["O", 0.4752, 0.4426, 0.8004], ["O", 0.8409, 0.4973, 0.8989], ["O", 0.6248, 0.0413, 0.8465], ["O", 0.2596, 0.0519, 0.7884], ["O", 0.1941, 0.7663, 0.6855], ["Mg", 0.572, 0.7572, 0.7271], ["Mg", 0.3201, 0.2338, 0.8126], ["O", 0.1416, 0.6965, 0.9156], ["Mg", 0.6989, 0.5887, 0.8858], ["Mg", 0.6187, 0.432, 0.83], ["O", 0.7011, 0.8986, 0.8157], ["O", 0.6762, 0.821, 0.6364], ["O", 0.2499, 0.5428, 0.8958], ["O", 0.5699, 0.6418, 0.9088]]}, "definitions": "The barrier for holes is the channel's valence edge less the insulator's, and that for electrons is the insulator's conduction edge less the channel's. By our own rule, the glass's valence edge passes over one filled level for every 20 anions, which in oxides usually puts it 0.2 to 0.7 eV under the highest, and with nitrogen can put it further. Its conduction edge passes over up to as many empty levels that are spread over fewer than ten atoms.", "run_times": ["r²SCAN and HSE06 on the channel's crystal (8 atoms): 8 s on 16 vCPUs (Intel Xeon).", "melt, quench and vibrations of the glass with PET-MAD, 6 runs (115 atoms): 2,301 to 2,423 s each on 4 vCPUs (AMD EPYC).", "r²SCAN relaxation of the glass in the DFT code, 6 runs (115 atoms): 158 to 1,501 s each on 16 vCPUs (Intel Xeon).", "levels of the glass in the DFT code, once with HSE06 and twice with dielectric-dependent PBE0, 6 runs (115 atoms): 297 to 558 s each on 16 vCPUs (Intel Xeon).", "melt and quench of the insulator on the channel with PET-MAD, 10 runs (293 atoms): 1,049 to 2,236 s each on 16 vCPUs (AMD EPYC).", "r²SCAN relaxation of the stack in the DFT code, 10 runs (389 atoms): 240 to 535 s each on 16 vCPUs (Intel Xeon)."]}